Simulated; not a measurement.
{"formula": "KNaHgI4", "space_group": "P2_1/m", "property": "Bader charges", "method": {"name": "r²SCAN+rVV10, with Bader's analysis of the density", "program": "our DFT code", "known_error": "In our tests on over 100 crystals, our DFT code's and VASP's mean charges of an element differed by 0.01 e in the median, and by about 0.3 e at most, in perchlorates, where our DFT code's match a calculation with all the electrons."}, "notes": ["A Bader charge is not an oxidation state: in a salt it's usually smaller, and in an alloy it also counts how the atoms share the space.", "Our own script averages the atoms' charges, and gives any maximum of the density on a bond between two like atoms of a non-metal or metalloid to those atoms.", "The values leave out spin–orbit coupling.", "The remaining notes are on the crystal's structure and ground state.", "The gap of a halide in r²SCAN+rVV10 is typically 25 to 35% too narrow, by our tests.", "With spin–orbit coupling a gap in r²SCAN+rVV10 is usually too narrow, so it needn't be nearer the real one than the gap without."], "structure": {"cell": {"a": 7.61, "b": 8.162, "c": 9.209, "beta": 105.99}, "sites": [["K", "2e", 0.1967, 0.25, 0.0442], ["Na", "2e", 0.232, 0.25, 0.5659], ["Hg", "2e", 0.7649, 0.25, 0.6733], ["I", "2e", 0.5279, 0.25, 0.3847], ["I", "2e", 0.5721, 0.25, 0.8914], ["I", "4f", 0.0217, 0.5108, 0.7306]], "relaxed_in": "r²SCAN+rVV10", "starting_structure": "a calculated one from the Alexandria database"}, "values": {"mean_charges_e": {"K": 0.85, "Na": 0.88, "Hg": 0.42, "I": -0.54}, "mean_basin_volumes_Å3": {"K": 23.3, "Na": 11.4, "Hg": 26.7, "I": 53.4}}, "ground_state": {"method": "r²SCAN+rVV10", "program": "our DFT code", "energy_above_hull_meV_per_atom": 38, "magnetic_order": "none"}, "run_times": {"this_property": ["Our DFT code, r²SCAN+rVV10 single point with Bader charges (14 atoms, 72 k-points): 36 s on 16 vCPUs (Intel Xeon)."]}}